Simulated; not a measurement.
{"formula": "Na3YbCl6", "space_group": "R3", "property": "relaxed structure and formation energy", "method": {"name": "r²SCAN+rVV10", "program": "our DFT code", "known_error": "On compounds with a large volume per atom in our tests, it missed measured formation enthalpies by 0.06 eV per atom and volumes by 1.7% on average. Its competing phases and elements may have used any of our builds. Put on one zero, their energies agreed within 0.13 meV per atom in nine of ten, but about one magnetic run in fifty ended in another state."}, "notes": ["A learned potential took the relaxation's first steps, and DFT finished it. No distortion of lower symmetry was looked for, except any that an order of spins or orbitals brings, so the crystal may be unstable against one.", "The values with spin–orbit coupling rest on a further run, with no atom moved and the spins started along c. All the others leave it out. In our tests on six compounds, our DFT code and VASP differed by 0.01 eV per atom on average in the coupling's effect on the formation energy.", "The hull is built from a list of measured and predicted phases of these elements, in the same method. Most of those were relaxed by a learned potential and then loosely by DFT, which in a few left the potential's cell as it was.", "A label such as Na1 counts that element's sites, in the structure's order.", "The formation energy is relative to bcc Na, fcc Yb and Cl₂ molecules.", "r²SCAN binds trivalent Yb too weakly, by about 0.6 eV for each Yb atom beyond its usual error, and divalent YbCl₂ by 0.4, in our tests against measurement. It also puts Yb's filled 4f levels too high, which narrows the gap of a compound of divalent Yb or closes it.", "Its gap is called direct or indirect in the zone of the magnetic cell, which is twice as large as the crystal's primitive cell and folds its bands.", "Beside the open 4f shell of trivalent Ce, Eu or Yb, the gap in r²SCAN+rVV10 usually opens at the 4f levels, and was 4 to 8 times too narrow in our tests on five oxides.", "With spin–orbit coupling a gap in r²SCAN+rVV10 is usually too narrow, so it needn't be nearer the real one than the gap without.", "r²SCAN+rVV10 can choose the wrong magnetic order, or give one to a crystal that really has none."], "caution": "Some of these results are doubtful; see the notes after them.", "values": {"formation_energy_eV_per_atom": -2.255, "energy_above_hull_meV_per_atom": 0, "cohesive_energy_eV_per_atom": 3.61, "band_gap_eV": 0.74, "gap_is_direct": true, "least_direct_gap_eV": 0.74, "density_g_per_cm3": 3.02, "volume_Å3_per_atom": 24.98, "magnetic_order": "antiferromagnetic", "kind_of_order_is_decided_in_this_method": false, "net_moment_μB_per_formula_unit": 0.0, "formation_energy_with_spin_orbit_eV_per_atom": -2.266, "band_gap_with_spin_orbit_eV": 0.62, "dimensions_of_bonding": 3, "is_polar": true, "nearest_neighbours_Å": {"Yb–Cl": 2.59, "Na–Cl": 2.72}, "neighbours": {"Na1": "6 Cl (3 at 2.72 and 3 at 2.83 Å) [NaCl₆ octahedron, angles 80 to 103°]", "Na2": "6 Cl (3 at 2.72 and 3 at 2.84 Å) [NaCl₆ octahedron, angles 83 to 99°]", "Na3": "6 Cl (3 at 2.74 and 3 at 2.88 Å) [NaCl₆ octahedron, angles 76 to 105°]", "Yb": "6 Cl (3 at 2.59 and 3 at 2.61 Å) [YbCl₆ octahedron, angles 86 to 95°]", "Cl1": "1 Yb at 2.59 Å and 3 Na (1 at 2.74, 1 at 2.83 and 1 at 2.84 Å)", "Cl2": "1 Yb at 2.61 Å and 3 Na (2 at 2.72 and 1 at 2.88 Å)"}, "shortest_distances_of_other_pairs_Å": {"Na–Na": 3.63, "Na–Yb": 3.64}, "lowest_mixture_of_other_formulas": [{"formula": "Na2YbCl5", "space_group": "Pnma", "share_of_atoms": 0.8, "formation_energy_eV_per_atom": -2.279, "structure_is_by_analogy": true}, {"formula": "NaCl", "space_group": "Fm-3m", "share_of_atoms": 0.2, "formation_energy_eV_per_atom": -2.147, "structure_is_from": "the Materials Project"}], "energy_above_that_mixture_meV_per_atom": -2}, "structure": {"cell": {"a": 6.881, "c": 18.278}, "sites": [["Na", "3a", 0, 0, 0], ["Na", "3a", 0, 0, 0.1988], ["Na", "3a", 0, 0, 0.4925], ["Yb", "3a", 0, 0, 0.6915], ["Cl", "9b", 0.0325, 0.3361, 0.7657], ["Cl", "9b", 0.0385, 0.6735, 0.2698]], "relaxed_in": "r²SCAN+rVV10", "before_relaxation": {"source": "a guess, made by putting other elements into another crystal's structure, and relaxing or resizing it with learned potentials", "space_group": "R3", "cell": {"a": 6.896, "c": 18.617}, "sites": [["Na", "3a", 0, 0, 0], ["Na", "3a", 0, 0, 0.1987], ["Na", "3a", 0, 0, 0.4956], ["Yb", "3a", 0, 0, 0.6913], ["Cl", "9b", 0.0305, 0.3356, 0.7644], ["Cl", "9b", 0.0393, 0.671, 0.2692]]}}, "notes_on_the_results": {"notes": ["The lowest orders that were compared lie within 1 meV per magnetic atom of each other, so in this method the crystal would order only below about 10 K, if at all, unless other pairs of spins couple more strongly.", "Through its 6 Cl, Na1 shares a face with 1 Na, edges with 3 Yb, and corners with 9 Na (Na–Cl–Na 118 to 131°). Through its 6 Cl, Na2 shares a face with 1 Na, edges with 3 Na, and corners with 3 Na (Na–Cl–Na 118°) and 6 Yb. Through its 6 Cl, Na3 shares a face with 1 Yb, edges with 3 Na, and corners with 6 Na (Na–Cl–Na 124 to 131°) and 3 Yb. Through its 6 Cl, Yb shares a face with 1 Na, edges with 3 Na, and corners with 9 Na.", "Another structure of this formula, one built by analogy with a form of Na₃LuCl₆, in space group P2_1/c, is level with the crystal, and its volume is about 4% smaller.", "The relaxed crystal is itself among the listed phases, one built by analogy with a form of Na₃SmCl₆.", "The magnetic order is undecided, since the lowest states are too close to rank with confidence.", "The gap depends on the order: in r²SCAN+rVV10 and on the same k-points, another state, with a net moment of 1.0 μB per formula unit, has a gap that is 0.08 eV narrower."]}, "run_times": {"relaxation_and_ground_state": ["The learned potential PET-MAD, first guess at the structure, which DFT may not use (10 atoms): 10 s on 4 vCPUs (AMD EPYC).", "Our DFT code, r²SCAN+rVV10 single point, 2 runs (10 atoms, spin-polarised): 29 s (50 k-points) and 32 s (98 k-points, light settings) on 4 vCPUs (Intel Xeon).", "Our DFT code, r²SCAN+rVV10 single point, 8 runs (spin-polarised): from 10 s (10 atoms, 108 k-points, light settings) to 27 s (20 atoms, 64 k-points, light settings) on 16 vCPUs, summing to 1.9 min.", "Our DFT code, r²SCAN+rVV10 relaxation (10 atoms, 81 k-points, spin-polarised, 6 steps): 13 s on 16 vCPUs (Intel Xeon).", "Our DFT code, r²SCAN+rVV10 single point (10 atoms, 98 k-points, light settings): 42 s on 4 vCPUs (Intel Xeon).", "Our DFT code, r²SCAN+rVV10 single point with band energies, 3 runs (20 atoms, spin-polarised): from 9 s (32 k-points, bands at 8 k-points) to 34 s (98 k-points, bands at 6 k-points) on 16 vCPUs, summing to 64 s.", "Our DFT code, r²SCAN+rVV10+SOC single point with band energies, 2 runs (20 atoms, 32 k-points): 3.3 min (bands at 8 k-points) and 14 min (with a search for the band edges over many further k-points) on 16 vCPUs (Intel Xeon).", "Together these used 5.7 vCPU-hours."]}}